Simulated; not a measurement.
{"formula": "In2SiSeS2", "space_group": "P-1", "property": "band gap under pressure", "method": {"name": "r²SCAN+rVV10, from cells of slightly less and more volume with the shape and atoms relaxed, at 0 K", "program": "dft", "known_error": "In our tests of r²SCAN on nine mostly stiff crystals without moments, the gap's dE/d ln V was on average 1.0 eV from the measured one and its dE/dP 7 meV per GPa, though a soft crystal's error per GPa can be many times that."}, "notes": ["Its molecules, chains or layers are only weakly bound to one another, so the modulus, and any slope per GPa, is rough.", "The remaining notes are on the crystal's structure and ground state.", "The gap in r²SCAN+rVV10 is typically 20 to 30% too narrow, by our tests."], "structure": {"cell": {"a": 6.385, "b": 6.67, "c": 8.23, "alpha": 113.75, "beta": 93.2, "gamma": 102.16}, "sites": [["In", "2i", 0.0146, 0.3762, 0.1477], ["In", "2i", 0.2778, 0.2454, 0.6003], ["Si", "2i", 0.4501, 0.0745, 0.1806], ["Se", "2i", 0.3097, 0.7523, 0.566], ["S", "2i", 0.1277, 0.0224, 0.2253], ["S", "2i", 0.5015, 0.7538, 0.995]], "relaxed_in": "r²SCAN+rVV10", "starting_structure": "a calculated one from the Open Quantum Materials Database"}, "values": {"gap_slope_with_pressure_meV_per_GPa": -197, "gap_slope_with_log_volume_eV": 3.85, "least_direct_gap_slope_with_log_volume_eV": 3.67, "hydrostatic_bulk_modulus_GPa": 19.5}, "ground_state": {"method": "r²SCAN+rVV10", "program": "dft", "energy_above_hull_meV_per_atom": 107, "band_gap_eV": 1.41, "magnetic_order": "none"}, "notes_on_the_results": {"notes": ["With 2% less and more volume (steps of 0.02 in ln V), and the shape and atoms relaxed, the pressure changes by +0.42 and −0.37 GPa, which is a bulk modulus of 19.5 GPa. Each 1% of volume changes a by 0.40%, b by 0.35% and c by 0.25%, and the angles too.", "The r²SCAN+rVV10 gap changes by −78 meV when squeezed and by +76 meV when stretched, so dE/d ln V is 3.85 eV and dE/dP is −197.0 meV per GPa.", "The least direct gap changes by −74 meV when squeezed and by +73 meV when stretched, so its dE/d ln V is 3.67 eV and its dE/dP is −187.8 meV per GPa."]}, "run_times": {"this_property": ["r²SCAN+rVV10 relaxation in a fixed cell, 11 runs (12 atoms, 144 k-points): from 13 s (1 step) to 47 s (7 steps) on 16 vCPUs (AMD EPYC), summing to 5.5 min.", "r²SCAN+rVV10 single point with band energies, 3 runs (12 atoms, 36 k-points): from 11 s (bands at 99 k-points) to 12 s (bands at 87 k-points) on 16 vCPUs (AMD EPYC), summing to 34 s.", "Together these used 96 vCPU-minutes."]}}